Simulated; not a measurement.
{"formula": "Li2Pd3B", "space_group": "P4_332", "property": "sound speeds, the Debye temperature, and rough estimates of the thermal conductivity", "method": {"name": "Christoffel's equation for sound, starting from the crystal as relaxed in SCAN", "program": "VASP 6.6.1", "in_general": "The elastic constants, from strained cells in the ground state's own method, give the speeds and the Debye temperature. Cahill's model gives the conductivity of a glass, and Slack's formula a rough one for the crystal, with no scattering calculated and the anharmonicity guessed from Poisson's ratio. In our test on 51 measured crystals, with r²SCAN's elastic constants, Slack's was typically off by a factor of 2.6, either way. The ground state's own program gives the stresses. Our own scripts fit the elastic constants to them, and apply the published formulas."}, "values": {"longitudinal_sound_speed_of_a_polycrystal_in_km/s": null, "shear_sound_speed_of_a_polycrystal_in_km/s": null, "Debye_mean_of_the_sound_speeds_in_km/s": null, "highest_sound_speed_in_any_direction_in_km/s": null, "lowest_sound_speed_in_any_direction_in_km/s": null, "acoustic_impedance_of_a_polycrystal_in_MRayl": null, "Debye_temperature_from_the_elastic_constants_in_K": null, "least_lattice_thermal_conductivity_at_300_K_by_Cahill's_model_in_W/(m_K)": null, "lattice_thermal_conductivity_at_300_K_by_Slack's_formula_in_W/(m_K)": null}, "structure": {"cell": {"a": 6.739}, "sites": [["Li", "8c", 0.4446, 0.4446, 0.4446], ["Pd", "12d", 0.125, 0.6941, 0.5559], ["B", "4a", 0.125, 0.125, 0.125]], "relaxed_in": "SCAN", "starting_structure": "a measured one from the Crystallography Open Database"}, "notes_on_the_results": {"notes": ["Sound, from the elastic constants by VASP's SCAN: not settled. Two cells with opposite strains lie on average 1.17 meV per atom lower than they would if their stress were linear in the strain, so the stresses give no reliable elastic constants. That happens where a strain of that size tips the atoms towards another arrangement."]}, "run_times": {"this_calculation": ["The learned potential PET-OMat, finite-difference Hessian to precondition DFT's relaxation, 3 runs (24 atoms): 9 to 15 s each on 4 vCPUs (AMD EPYC), summing to 39 s.", "VASP, SCAN relaxation in a fixed cell for the elastic constants, 2 runs (24 atoms, 9×9×9 k-mesh): 3.6 h (17 steps) and 4.5 h (16 steps) on 32 vCPUs (AMD EPYC).", "VASP, SCAN relaxation in a fixed cell for the elastic constants (24 atoms, 9×9×9 k-mesh, 7 steps): 53 min on 16 vCPUs (AMD EPYC).", "VASP, SCAN single point for the elastic constants (24 atoms, 9×9×9 k-mesh): 11 min on 16 vCPUs (AMD EPYC).", "Together these used 278 vCPU-hours."]}}